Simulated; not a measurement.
{"formula": "HfMo2O8", "space_group": "C2/c", "property": "point defect", "of": {"defect": "interstitial H"}, "method": {"name": "DD-RSH-CAM supercell at one k-point, with the atoms held where r²SCAN left them after a search in PBEsol, and corrected for its size", "program": "VASP 6.6.1, with our DFT code for the band gap and the permittivities, and pydefect 0.10.1 for the correction", "known_error": "Hydrogen's levels were 0.13 eV from measured ones on average in eight semiconductors, though in wide gaps it came out deep where a shallow state is also seen."}, "notes": ["Charges from +1 to −1 were calculated, in a supercell of 88 atoms whose images lie 10.8 Å apart. There, at one mean-value k-point, away from Γ, VASP relaxed eleven defect structures with PBEsol, and then, with r²SCAN, the best at each charge that the defect held. A relaxation stops, often at its first step in the second functional, once it is predicted to gain under 4 meV more in the first or 8 meV in the second, and that gain is counted. One that runs out of steps may have up to 50 meV left. The size correction (after Kumagai and Oba) uses a static permittivity of 10.8 to 15.3 by axis.", "VASP then ran DD-RSH-CAM on three of the defect's structures and on the perfect cell, with the atoms held. Those are the states that were stable in r²SCAN or might become so, and the hybrid hasn't tested any other charge. The valence-band top is the perfect cell's highest level, moved by r²SCAN's step from its k-point to the true top, and the gap of 5.6 eV is DD-RSH-CAM's by our DFT code. These values leave out spin–orbit coupling, which hardly changes the ground state's gap. DD-RSH-CAM's share of exact exchange falls from 100% at short range to 22% at long range, which is the inverse of the crystal's electronic permittivity, and is half way between at 0.3 Å. Where a band edge is made of d levels whose shell isn't full, DD-RSH-CAM's gap can be far too wide: by 1 to 3 eV in the monoxides from MnO to NiO (Liu et al., 2020, J. Phys.: Condens. Matter 32, 015502). In our tests it is 0.7 eV too wide in TiO₂, whose shell is empty, and in LiCoO₂, whose cobalt has no moment, it is 6.5 eV where HSE06 gives 4.2.", "Only its likeliest places were calculated, so a lower one may have been missed. Only the nearest neighbours are listed, so longer bonds may be left out.", "The remaining notes are on the crystal's structure and ground state.", "In a wide-gap oxide of Ti, V, Nb, Ta, Mo or W, the gap in r²SCAN is typically 0 to 15% below the measured edge of absorption, by our tests."], "caution": "Some of these results are doubtful; see the notes after them.", "structure": {"cell": {"a": 11.453, "b": 7.882, "c": 7.444, "beta": 122.28}, "sites": [["Hf", "4e", 0, 0.0192, 0.25], ["Mo", "8f", 0.2179, 0.278, 0.7577], ["O", "8f", 0.0931, 0.1127, 0.58], ["O", "8f", 0.1333, 0.4629, 0.6639], ["O", "8f", 0.1451, 0.2034, 0.2873], ["O", "8f", 0.1534, 0.1644, 0.9381]], "relaxed_in": "r²SCAN", "starting_structure": "a calculated one from the Materials Project"}, "values": {"host_band_gap_eV": 5.55, "stable_charges": [1, 0], "further_charges_may_be_stable": true, "transition_levels": [{"charges": "+1/0", "above_valence_band_eV": 3.61, "below_conduction_band_eV": 1.94}]}, "ground_state": {"method": "r²SCAN", "program": "our DFT code", "energy_above_hull_meV_per_atom": 0, "magnetic_order": "none"}, "notes_on_the_results": {"notes": ["A charge of −1 isn't counted, since its last carriers may belong to the host, and stay near the defect only in so small a cell. But it may be a real state of the defect.", "As the Fermi level rises through the gap, the defect's charge seems to go from +1 to 0, then −1. (+1/0) lies 3.61 eV above the valence-band top and 1.94 eV below the conduction-band bottom. (0/−1) isn't settled, and came out 5.52 eV above the valence-band top and 0.03 eV below the conduction-band bottom.", "Counting from the valence-band top, the study from r²SCAN's energies, in HSE06's gap of 4.4 eV, has (+1/0) at 3.29 eV. That puts (+1/0) 1.08 eV below HSE06's conduction-band bottom.", "At a charge of +1, it has 2 O at 1.16 to 1.23 Å. At a charge of 0, with one unpaired electron and 80% of the atoms' spin on one Mo, it has 1 O at 0.99 Å. At a charge of −1, it has 1 O at 0.98 Å.", "At a charge of −1, DD-RSH-CAM leaves a force of 1.7 eV/Å, net of any in the perfect cell, on an atom, so that state might gain up to some tenths of an eV by relaxing.", "Another form of this crystal is 3 meV per atom lower, so this one may be unstable to a distortion that this supercell can't hold."]}, "run_times": {"this_property": ["Our DFT code, r²SCAN DFPT permittivity and Born charges with their ground state (22 atoms, 36 k-points, further k-points of its own for the field's response): 4 s on one H100 GPU.", "Our DFT code, RPA@r²SCAN dielectric matrix at one q-point with its ground state (22 atoms, 2 k-points, 1,185 empty bands, 150 eV screening cutoff): 27 s on 16 vCPUs (AMD EPYC).", "Our DFT code, DD-RSH-CAM single point (22 atoms, 3×3×3 k-mesh): 70 s on 16 vCPUs (AMD EPYC).", "Our DFT code, DD-RSH-CAM's screened stand-in single point with band energies (22 atoms, 3×3×3 k-mesh, bands at 3 k-points): 1.7 min on 16 vCPUs (AMD EPYC).", "Our DFT code, r²SCAN single point (22 atoms, 36 k-points): 14 s on 4 vCPUs (AMD EPYC).", "Our DFT code, HSE06 single point with band energies (22 atoms, 3×3×3 k-mesh, bands at 3 k-points): 88 s on 16 vCPUs (AMD EPYC).", "Our DFT code, r²SCAN single point with band energies (22 atoms, 75 k-points, bands at 4 k-points): 17 s on 4 vCPUs (AMD EPYC).", "Our DFT code, r²SCAN DFPT Γ-point phonons, permittivity and Born charges with their ground state (22 atoms, 36 k-points, further k-points of its own for the field's response): 57 s on 16 vCPUs (AMD EPYC).", "pydefect, finite-size charge corrections, 13 runs: 2 to 4 s each on 4 vCPUs (AMD EPYC), summing to 35 s.", "Its runs, timed or not, include those on the perfect crystal, and the semilocal search for the defect's structures."]}}